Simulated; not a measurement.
{"formula": "Cu3As4O6F6", "space_group": "I23", "property": "a calculation that gave no result", "of": {"calculation": "magnetocrystalline anisotropy", "settings": {"functional": "r2SCAN", "self-consistent": false}}, "method": {"name": "magnetocrystalline anisotropy, for the crystal as relaxed in r²SCAN+U (U = 3 eV on Cu)", "program": "dft"}, "notes": ["The remaining notes are on the crystal's structure and ground state.", "In our tests on ten oxides and oxychlorides of divalent Cu, the gap in r²SCAN with a U missed measured ones by 0.4 eV on average, and was from 1.0 too narrow to 0.4 too wide.", "r²SCAN+U can choose the wrong magnetic order, or give one to a crystal that really has none.", "With a U, an order of the d orbitals can distort a crystal far more than it really does."], "structure": {"cell": {"a": 8.007}, "sites": [["Cu", "6b", 0, 0.5, 0.5], ["As", "8c", 0.1462, 0.1462, 0.1462], ["O", "12d", 0.2382, 0, 0], ["F", "12e", 0.2664, 0.5, 0]], "relaxed_in": "r²SCAN+U (U = 3 eV on Cu)", "starting_structure": "a calculated one from the Alexandria database"}, "ground_state": {"method": "r²SCAN+U", "program": "dft", "energy_above_hull_meV_per_atom": 30, "magnetic_order": "antiferromagnetic"}, "notes_on_the_results": {"notes": ["It gave no orbital moments. These values may be far off, even in sign, since it is an insulator whose Cu has 5 of one spin's d orbitals, and 4 of the other's, over 80% full. In r²SCAN the spin moments within atomic spheres are Cu ±0.70, F ±0.05 μB. This calculation leaves out the U, so its moments and gap differ from the ground state's. Without spin–orbit coupling, and on a rough k-mesh, the gap is about 1.2 eV. The crystal and its order are cubic, so to second order in the coupling no direction is favoured. The fourth-order constant that is left isn't calculated. No orbital moments are given, since they come from second variation, which fails for this crystal. The finest k-mesh has 27 points, with a smearing of 0.05 eV.", "The remaining notes are on the crystal's structure and ground state.", "The crystal's relaxation began in space group I-43m with 19 atoms in the primitive cell, and didn't keep that symmetry."]}, "run_times": {"this_calculation": ["r²SCAN single point with force-theorem magnetic anisotropy, stopped by an error (38 atoms, 3×3×3 k-mesh, spin-polarised): 57 s on 16 vCPUs (AMD EPYC).", "r²SCAN single point (38 atoms, 3×3×3 k-mesh, spin-polarised): 65 s on 4 vCPUs (Intel Xeon).", "Together these used 20 vCPU-minutes."]}}